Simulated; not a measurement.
{"formula": "LaCoIn5", "space_group": "P4/mmm", "property": "thermal expansion", "method": {"name": "the quasi-harmonic approximation to first order (Grüneisen's relation), by finite displacements in r²SCAN", "program": "The DFT code for the forces and stresses, with our own scripts for the phonons and their sums", "known_error": "In our test of r²SCAN on 24 metals, mostly elements, the mean coefficient near 300 K was typically 10% from the measured one, and nine in ten were within 27%, while along an axis r²SCAN and PBEsol differed by up to 7 × 10⁻⁶/K in seven metals, and by 17 in a layered one."}, "notes": ["The phonons are frozen waves at one special wavevector, in a supercell of 28 atoms, with the crystal pulled and pushed by up to 0.8%.", "The modes and the stiffness are kept as at 0 K, so above 300 K a real crystal's coefficient usually rises further than these do.", "The full quasi-harmonic approximation, which lets the crystal soften as it swells, is no surer than the first order. Here the full approximation takes each frequency as a straight line in the strain. In our test on seven cubic crystals, a fifth to a third of its rise over the first-order value came from that simplification.", "In our test, a finer set of wavevectors typically moved the Grüneisen parameter of a group of modes by under 0.1, but by up to 0.4, and its mean frequency by up to 6%.", "The listed modes are at the volume of 0 K, and their Grüneisen parameters are for pressure from all sides. A single mode's is less sure than a group's, above all at a low frequency.", "In a metal the axes are much less sure than their mean.", "Left out are defects, melting and other changes of phase, and any anharmonicity beyond the modes' shift with strain.", "The spins are held in their order of 0 K at every temperature, so the change of volume as that order is lost, as in Invar, is left out too, as is their heat capacity.", "Heat's excitation of an ion's low-lying d or f levels isn't calculated, so where such levels are unequally filled the axes can be far off.", "In our test of r²SCAN on magnetic metals, the mean coefficient was 1% too high for Fe, 18% too high for Co, 19% too low for Ni (against values from memory), and 2.4 times the measured one for Cr, which is near its Néel point.", "A mean coefficient is over the directions, and at one temperature unless a range is named. The bulk moduli are Reuss's bound. Those at 0 and 300 K are the static lattice's at those temperatures' volumes, so they have only the softening that comes from swelling. The modes are grouped by frequency, and their Grüneisen parameters are weighted by heat capacity. Those, the thermal pressures and any compliances are at the volume of 0 K with zero-point motion, and the mean coefficient is the thermal pressure over three times the modulus there.", "Wavevectors q are in the reciprocal axes of the conventional cell.", "The remaining notes are on the crystal's structure and ground state.", "r²SCAN puts the magnetic metals Cr, Fe and Co too low in energy beside many of their compounds, so one that has been made can seem unstable, most of all where that element is among its competing phases."], "caution": "Some of these results are doubtful; see the notes after them.", "structure": {"cell": {"a": 4.644, "c": 7.643}, "sites": [["La", "1a", 0, 0, 0], ["Co", "1b", 0, 0, 0.5], ["In", "1c", 0.5, 0.5, 0], ["In", "4i", 0, 0.5, 0.3124]], "relaxed_in": "r²SCAN", "starting_structure": "a calculated one from the Materials Project"}, "values": {"mean_linear_expansion_at_300_K_1e-6_per_K": 17.7, "expansion_by_axis_at_300_K_1e-6_per_K": {"a": 18.5, "b": 18.5, "c": 16.0}, "thermal_pressure_by_axis_at_300_K_MPa_per_K": {"a": 3.3, "b": 3.3, "c": 3.3}, "compliances_at_0_K_per_TPa": {"S11 + S12": 8.2, "S13": -2.59, "S33": 10.0}, "mean_linear_expansion_by_temperature_1e-6_per_K": {"100 K": 14.4, "200 K": 17.1, "300 K": 17.7, "400 K": 18.0, "500 K": 18.2, "700 K": 18.5, "1000 K": null, "1300 K": null}, "mean_linear_expansion_from_300_to_1000_K_1e-6_per_K": null, "fully_quasi_harmonic_expansion_at_300_K_1e-6_per_K": 19.8, "electrons_part_of_expansion_1e-6_per_K": 0.3, "mean_gruneisen_parameter_at_300_K": 1.91, "mean_frequency_by_third_of_the_modes_cm-1": {"lowest": 63, "middle": 105, "highest": 159}, "gruneisen_parameter_by_third_of_the_modes": {"lowest": 1.9, "middle": 1.9, "highest": 2.0}, "part_of_mean_expansion_by_third_of_the_modes_1e-6_per_K": {"lowest": 5.7, "middle": 5.9, "highest": 5.8}, "thermal_pressure_at_300_K_MPa_per_K": 3.3, "zero_point_swelling_percent_of_volume": 0.43, "volume_at_300_K_Å3_per_atom": 23.94, "density_at_300_K_g_per_cm3": 7.65, "static_bulk_modulus_GPa": 63, "bulk_modulus_at_0_K_GPa": 62, "bulk_modulus_at_300_K_GPa": 59, "heat_capacity_at_constant_pressure_at_300_K_J_per_K_mol_atoms": 25.4, "specific_heat_at_300_K_J_per_g_K": 0.23, "electrons_part_of_heat_capacity_J_per_K_mol_atoms": 0.3, "calculated_wavevectors": [{"at": "q = (1/4, 1/4, 1/4)", "modes_as_cm-1_and_gruneisen_parameter": [[46, 1.0], [48, 2.1], [54, 1.2], [65, 2.4], [73, 1.8], [74, 2.5], [83, 1.9], [86, 1.9], [97, 2.1], [102, 1.8], [103, 1.9], [105, 2.0], [114, 2.0], [128, 1.9], [138, 2.0], [140, 1.6], [159, 1.9], [160, 1.8], [162, 2.1], [176, 2.18], [181, 2.14]]}]}, "ground_state": {"method": "r²SCAN", "program": "dft", "energy_above_hull_meV_per_atom": 16, "magnetic_order": "antiferromagnetic"}, "notes_on_the_results": {"notes": ["The wavevectors were chosen by the learned potential PET-OMat, which gives 16.4 × 10⁻⁶/K for the mean coefficient at 300 K, on a structure that the potential relaxed and DFT didn't. In our tests such a set typically missed a denser one's mean coefficient by 1%, and one time in ten by 4%, and an axis by three times as much.", "By 1000 K its length along an axis has changed by over 1.7%, beyond which this first-order theory isn't trusted. At face value, and if the crystal stays solid, its mean coefficients in 10⁻⁶/K are 18.8 at 1000 K, 19.1 at 1300 K and an average of 18.4 from 300 to 1000 K, none of which is counted as a result.", "No mode at these wavevectors has a negative Grüneisen parameter.", "In DFT the crystal has no imaginary mode at the wavevectors that were calculated for these numbers, near the volume that zero-point motion gives it. The electrons are smeared by 0.25 eV, which can hide an instability that comes from states near the Fermi level. The crystal is stable throughout the zone in the learned potential PET-OMat, on a structure that the potential relaxed and DFT didn't.", "A separate calculation of its harmonic spectrum, by frozen waves, found no imaginary mode at its own wavevectors.", "The remaining notes are on the crystal's structure and ground state.", "Only some starts reach its moments, and DFT often gives such a metal moments that the real one lacks, so this one's may not be real."]}, "run_times": {"this_property": ["The learned potential PET-OMat, relaxation, and quasi-harmonic phonons in supercells (7-atom unit cell): 63 s on 4 vCPUs (Intel Xeon).", "r²SCAN single point, 36 runs (spin-polarised): from 14 s (14 atoms, 256 k-points) to 4.7 min (28 atoms, 48 k-points) on 16 vCPUs, summing to 82 min.", "Together these used 22 vCPU-hours."]}}